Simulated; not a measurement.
{"defect": "interstitial N", "place": "1.3 Å from the electrode's outer plane at interface 1", "stack": "amorphous HfO₂ between W(110) electrodes with 6.2 more O per nm²", "series": ["Interstitial N, in a stack of amorphous HfO₂ between W(110) electrodes with 6.2 more O per nm², by its depth", "Interstitials at interface 1, in a stack of amorphous HfO₂ between W(110) electrodes with 6.2 more O per nm², by the element", "Interstitial N at the interface, for amorphous HfO₂ between electrodes, by the electrode"], "model": "The clean cell has 250 atoms and an area of 114 Å², with sides of 10.4 and 11.0 Å. It repeats the electrode and the oxide with no vacuum, so it's a shorted capacitor with two interfaces, whose outer planes of metal are 19.9 Å apart. The electrode is 5 atomic planes of bcc W(110). It has r²SCAN's lattice. The oxide has 7 O atoms beyond its formula for each interface. So thin a glass lies partly in layers along the electrodes. The learned potential PET-MAD melted the oxide and cooled it over 19 ps to its bulk's density, with springs that kept the electrode whole and the layers from mixing. r²SCAN took the lowest of 3 such stacks, tried 28 local disturbances on it (none of the last round lowered it by over 0.06 eV), and relaxed its atoms and period. It is one model, and a real interface has many structures. A barrier comes from a straight line through the oxide's inner potentials, extended towards the metal, though in a glass they can bend. ", "method": "Plane-wave PAW DFT, with waves that fade out about a cutoff of 510 eV and end at 561, a shifted 2×2×1 k-mesh and 0.2 eV of Gaussian smearing, extrapolated to none. The meta-GGA r²SCAN relaxed all the atoms. The screened hybrid HSE06, the meta-GGA LAK and the GGA PBEsol are single points on its structures. Each functional's last run had a search for lower electronic states, and a free spin unless a note says otherwise. A hybrid gives the oxide the widest gap of these, and is the least suited to the metal. The learned potential PET-MAD tried it in 14 voids of this region, and relaxed 26 more starts around the best. r²SCAN relaxed 5 of the resulting forms. Before r²SCAN's lowest form was chosen, another learned potential relaxed 64 distortions of the best so far, and r²SCAN relaxed 1 of the new forms that it gave. The lattice is the clean stack's. Every formation energy includes r²SCAN's step to a 4×4×1 mesh, which is −0.05 eV. The oxide's band edges are its bulk's in the same functional, lined up by the potential at its inner atoms. A glass's lie in the tails of its bands. The cell is neutral, so any charge on the defect comes from the electrodes, whose Fermi level sets it. Every value is for this cell's 8.8 × 10¹³ defects per cm², with no correction to a lone defect. Inside the oxide that density favours smaller charges, lowers a positive defect's levels and raises a negative one's. No value has vibrations or temperature.", "known_errors": "Against 10 measured barriers for electrons, in stacks with stoichiometric interfaces, HSE06 was 1.34 eV off on average (42% of their size), mostly too low. That failed our check, as it did no better between like cases than predicting no change. Against 8 measured barriers for electrons, in stacks with oxidised interfaces, HSE06 was 0.80 eV off on average (25% of their size), mostly too low. That failed our check, as it did no better between like cases than predicting no change. A defect's shift of the barrier had the measured sign in 9 of 9 cases in HSE06, as a median over sites, though 7 of those medians were under 0.1 eV. No formation energy or size of a shift was checked. Where this model's barriers differ from a real gate's, a defect inside the oxide can take another charge there, and its energy differs by about its charge times that. In r²SCAN, doubling the cell's area (at one k-point) lowered the formation energies of charged defects inside the oxide by 0.07 to 0.21 eV in HfO₂ (four cases, averaging 3.5% of their mean size) and by 0.4 to 0.5 eV in SiO₂ (three, 23%). It moved two in amorphous Al₂O₃ by −0.1 and +0.7 eV, the second of which had rebuilt the small cell's glass, and two at an interface by up to 0.06 eV. A harder search, from other random starts, agreed within 0.02 eV in 22 of 23 sampled cases, and lowered one O vacancy in a glass by 1.4 eV (23%). Both used only PET-MAD. Further starts from another learned potential lowered 5 of 50 cases by over 0.1 eV, by a median of 0.4 eV (19%) and up to 4.8, and the method says whether this case had those. No search annealed, so a lower form can still be missed, above all in a glass.", "notes": ["In r²SCAN the bonding also changed over 5 Å from the defect (Hf135–O238, Hf146–O224, Hf151–O209 and Hf151–O224), which is particular to this model, and the bands' shifts include that dipole. Atoms there moved by up to 1.5 Å, so in another cell the energy could differ by half an eV or more."], "conventions": "A formation energy exchanges atoms with N₂ molecules. Edges and peaks count from the Fermi level, and the near atoms' places from the defect, with z rising through the oxide from interface 1 to 2. The barrier runs from the Fermi level to the oxide's conduction edge. The bands' shift fades towards a far electrode because the two are shorted. The barrier's shift follows that of the bands back to the nearer interface, and a positive one raises the electrode's effective work function. A peak is one in the density of Kohn–Sham states on the oxide's atoms near the defect, between −5 and +2.8 eV, and isn't a charge transition level. An orbital of both spins that lay wholly on those atoms would count as two states.", "formation_energy_eV": {"HSE06": -1.72, "LAK": -1.4, "r²SCAN": -1.79, "PBEsol": -1.99}, "shift_of_that_barrier_eV": {"HSE06": 0.13, "LAK": 0.12, "r²SCAN": 0.12, "PBEsol": 0.1}, "agreement_of_the_functionals": {"formation_energy": "the same sign in all, with a spread of 0.59 eV, or 34% of its mean size", "shift_of_the_barrier": "the same sign in all, with a spread of 0.03 eV, or 26% of its mean size"}, "relaxed_structure": {"r²SCAN": {"bonds_angstrom": {"N251": {"W70": 2.07, "W69": 2.11, "Hf94": 2.14, "W74": 2.18, "Hf143": 2.27}}, "new_bonds_between_host_atoms_angstrom": {"W65–O124": 2.19, "Hf95–O97": 2.23, "Hf135–O238": 2.21, "Hf146–O224": 2.28, "Hf151–O209": 2.48}, "broken_bonds_angstrom": {"W66–O239": 2.87, "Hf94–O124": 3.36, "Hf151–O224": 3.94}, "largest_move_of_a_host_atom_angstrom": {"within 5 Å": 1.12, "beyond": 1.52}, "near_atoms_angstrom": {"N251": [0.0, 0.0, 0.0], "W70": [-1.12, 1.16, -1.3], "W69": [1.58, 0.42, -1.33], "Hf94": [-0.28, 1.03, 1.85], "W74": [-0.69, -1.63, -1.28], "Hf143": [1.22, -1.58, 1.07], "O141": [-0.48, -1.06, 2.25], "O97": [2.51, 0.32], "O121": [2.86, -0.35, 0.29], "O171": [-0.43, -2.9, 0.46], "O243": [1.69, 0.23, 2.43], "O175": [-2.95, 0.57, -0.05], "O124": [2.26, 2.15, -0.04], "W73": [1.74, -2.28, -1.7], "Hf206": [-1.96, -2.27, 1.97], "O110": [-2.92, -2.19, 0.15], "O242": [-2.12, 1.81, 2.37]}}}, "other_minima_without_the_electronic_search": {"r²SCAN": [{"eV_higher": 0.17, "bonded_to": "three W and two Hf"}, {"eV_higher": 0.29, "bonded_to": "three W and two Hf"}, {"eV_higher": 0.5, "bonded_to": "three W and one Hf"}, {"eV_higher": 0.84, "bonded_to": "four W and one Hf"}]}, "electrons": {"HSE06": {"oxide_edges_nearest_the_defect_in_the_clean_stack_eV": {"valence": -4.11}, "those_edges_as_the_layer_of_defects_shifts_them_eV": {"valence": -3.99, "conduction": 1.57}, "peaks_that_it_adds_in_that_gap": "none found", "bader_electrons_gained_by_the_electrode": -1.36, "bader_charges": {"N251": -1.66, "W70": 0.77, "W69": 0.77, "Hf94": 2.68, "W74": 0.61, "Hf143": 2.56}, "their_changes_from_the_clean_stack": {"W70": 0.33, "W69": 0.46, "Hf94": -0.01, "W74": 0.33, "Hf143": 0.05}, "spin_on_the_near_atoms_muB": 0.0, "shift_of_the_oxide's_bands_eV_by_distance_from_that_interface": {"4 Å": 0.11, "7 Å": 0.09, "10 Å": 0.08, "13 Å": 0.07, "16 Å": 0.04}}, "LAK": {"oxide_edges_nearest_the_defect_in_the_clean_stack_eV": {"valence": -3.47}, "those_edges_as_the_layer_of_defects_shifts_them_eV": {"valence": -3.34, "conduction": 1.24}, "peaks_that_it_adds_in_that_gap": "none found", "bader_electrons_gained_by_the_electrode": -1.42, "bader_charges": {"N251": -1.71, "W70": 0.78, "W69": 0.78, "Hf94": 2.69, "W74": 0.61, "Hf143": 2.57}, "their_changes_from_the_clean_stack": {"W70": 0.35, "W69": 0.48, "Hf94": -0.01, "W74": 0.33, "Hf143": 0.06}, "spin_on_the_near_atoms_muB": 0.0, "shift_of_the_oxide's_bands_eV_by_distance_from_that_interface": {"4 Å": 0.1, "7 Å": 0.08, "10 Å": 0.08, "13 Å": 0.06, "16 Å": 0.04}}, "r²SCAN": {"oxide_edges_nearest_the_defect_in_the_clean_stack_eV": {"valence": -3.37}, "those_edges_as_the_layer_of_defects_shifts_them_eV": {"valence": -3.24, "conduction": 1.2}, "peaks_that_it_adds_in_that_gap": "none found", "bader_electrons_gained_by_the_electrode": -1.33, "bader_charges": {"N251": -1.64, "W70": 0.77, "W69": 0.77, "Hf94": 2.64, "W74": 0.6, "Hf143": 2.51}, "their_changes_from_the_clean_stack": {"W70": 0.34, "W69": 0.45, "Hf94": -0.01, "W74": 0.32, "Hf143": 0.06}, "spin_on_the_near_atoms_muB": 0.0, "shift_of_the_oxide's_bands_eV_by_distance_from_that_interface": {"4 Å": 0.1, "7 Å": 0.08, "10 Å": 0.07, "13 Å": 0.06, "16 Å": 0.03}}, "PBEsol": {"oxide_edges_nearest_the_defect_in_the_clean_stack_eV": {"valence": -3.04}, "those_edges_as_the_layer_of_defects_shifts_them_eV": {"valence": -2.93, "conduction": 0.96}, "peaks_that_it_adds_in_that_gap": "none found", "bader_electrons_gained_by_the_electrode": -1.24, "bader_charges": {"N251": -1.55, "W70": 0.75, "W69": 0.74, "Hf94": 2.52, "W74": 0.58, "Hf143": 2.39}, "their_changes_from_the_clean_stack": {"W70": 0.33, "W69": 0.43, "Hf94": -0.01, "W74": 0.31, "Hf143": 0.05}, "spin_on_the_near_atoms_muB": 0.0, "shift_of_the_oxide's_bands_eV_by_distance_from_that_interface": {"4 Å": 0.09, "7 Å": 0.07, "10 Å": 0.06, "13 Å": 0.05, "16 Å": 0.03}}}, "run_times": ["survey of an interstitial's places with the learned potential PET-MAD (251 atoms): 95 s on 16 vCPUs (Intel Xeon).", "search of the defect's forms with the learned potential PET-MAD (251 atoms): 373 s on 16 vCPUs (AMD EPYC).", "relaxation with r²SCAN, 7 runs (250 to 251 atoms): 175 to 1,163 s each on 16 vCPUs (AMD EPYC, AMD EPYC 9755, Intel Xeon).", "single point with r²SCAN, 3 runs (250 to 251 atoms): 482 to 2,615 s each on 32 vCPUs (AMD EPYC, AMD EPYC 9755).", "relaxations with a learned potential, and not DFT (251 atoms): 10 s on one shared H100.", "single point with r²SCAN (251 atoms): 20 s on one H100.", "relaxation with r²SCAN (250 atoms): 24 s on one H100.", "single point with HSE06, 2 runs (250 to 251 atoms): 222 to 256 s each on one H100.", "single point with LAK, 2 runs (250 to 251 atoms): 974 to 1,957 s each on 32 vCPUs (AMD EPYC).", "single point with PBEsol, 2 runs (250 to 251 atoms): 487 to 1,598 s each on 32 vCPUs (AMD EPYC, Intel Xeon)."]}